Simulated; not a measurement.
{"property": "XPS core-level shifts at a defect", "host": "rutile SnO₂", "formula": "SnO2", "space_group": "P4_2/mnm", "defect": "N on a site of O next to Nb on a site of Sn", "symbol": "N_O–Nb_Sn(0)", "charge": 0, "series": ["Core-level shifts of Nb in rutile SnO₂", "Core-level shifts of N in rutile SnO₂", "Core-level shifts of the host's atoms around a guest on a site of O next to Nb on a site of Sn in rutile SnO₂"], "method": "Every value is calculated by DFT, and not measured, in the plane-wave PAW program VASP 6.6.1. The cell has 120 sites, on a lattice from r²SCAN in our DFT code, with one mean-value k-point, a cutoff of 410 eV and the PAW files N, Nb_sv, O and Sn_d. The start is the lowest state of this charge in an earlier search of many sites, shapes and spins, in r²SCAN and HSE06. Its relaxation is in the meta-GGA r²SCAN, as a closed shell. That state's bonds, charges and core levels are used to choose at most three atoms, within 5.5 Å of the defect. On that structure, r²SCAN, the screened hybrid HSE06 and the GGA PBEsol give each one's binding energy as the difference of two total energies (ΔSCF), without and with a whole core hole. Its electron leaves the cell, the valence electrons relax, and the atoms and the other core electrons are held. The hole has no spin, and there is no spin–orbit coupling. Such an energy holds a constant of the PAW file, so only its shift is given, from a reference in the same supercell. Our own code aligns each cell with the perfect one by its far atoms' core levels, and takes out the potential of a charged defect's images, as Kumagai and Oba's point charges (Phys. Rev. B 89, 195205) in the crystal's calculated static permittivity. Bader charges are from critic2, with the smooth valence density summed in the whole density's basins, so they can differ from all-electron ones. The warm-ups start from neutral atoms' density, which in a charged cell draws a harmless warning from VASP's mixer (BRMIX).", "definitions": "A positive shift is to a higher binding energy. It's that between two peaks of one sample, with one Fermi level, in the limit of few defects. A defect that moves the Fermi level also moves all the peaks together, which isn't counted. A charged defect's own potential is counted, with no screening by free carriers or by a nearby defect of the other sign. The initial-state part is from the Kohn–Sham core level in the ground state, and the screening part is the rest, which is negative where the electrons screen the hole better than at the reference. The final state is the one that an SCF with a closed shell reached, and there are no satellites, widths or intensities. Few atoms lie beside a dilute defect, so a shift doesn't show that its peak could be seen. A small v is a vacancy.", "lab_check": "This method missed its lab check, whose mark was a mean miss of 25%. On 36 shifts of a host's atom with one or two known bonds changed, r²SCAN's mean miss was 0.63 eV, or 56% of the measured shifts' mean size (59% in HSE06 and 52% in PBEsol). Of the 34 that were measured at 0.3 eV or more, it gave 33 the right sign and 1 almost no shift, but it gave the smaller shift of Si–H in silicon the wrong sign. All are lines of O, C, Si, Ge or As, so no metal's line was checked, and none was measured at a lone defect in a bulk crystal. They are of the same bond at a surface, at an interface or in a film, where its strain, screening and charge differ. Our shift was too large in 13 of the 14 where our defect was charged (mostly O–H), and too small in 15 of the 22 where it was neutral. On 6 shifts between two forms of a guest, mostly in heavily doped or implanted samples, r²SCAN's mean miss was 2.55 eV (89%), with every sign right. Most of that miss is from two shifts in SiO₂ between forms of opposite charge, which it made about 2.5 times too large.", "known_error": "In our tests in r²SCAN, a cell about twice as large moved 35 shifts at 16 charged defects by a mean 0.02 eV (1.5% of their mean size) and at most 0.08, and 12 shifts at 6 neutral ones by a mean 0.04 eV (6%) and at most 0.15, at a deep defect in silicon. A cutoff of 600 eV with harder PAW files for the light elements moved 20 shifts by a mean 0.01 eV (0.7%). Like atoms' core levels in the perfect cells differ by up to 0.04 eV, and mostly by under 0.01, so a shift of under 0.1 eV means little. Searching 61 defects again, with three times the random moves, found a lower state at 7 of their 183 stable charges (4%).", "lines": [{"line": "Nb 3d", "atom": "Nb1", "which": "the defect's own Nb", "neighbours_in_r²SCAN": "1 N at 1.86 Å and 5 O at 2.02 to 2.19 Å", "Bader_charge_in_r²SCAN_e": 2.75, "against": "the line of Nb_Sn(+1) in the same crystal", "note": "With the hole in the reference the lowest empty level lies only 0.15 eV in PBEsol above the highest filled one, at this k-point. So some charge may have fallen towards that hole, or another final state may lie close by, and this shift is less sure.", "shift_eV": {"r²SCAN": -1.31, "HSE06": -1.45, "PBEsol": -1.2}, "agreement_between_methods": "The three methods agree on the sign. They span 0.25 eV, or 19% of their mean size.", "parts_in_r²SCAN_eV": {"initial_state": -1.3, "screening": -0.01}, "alignment_and_images_included_in_r²SCAN_eV": -0.3, "reference_sites_in_r²SCAN": [{"neighbours": "6 O at 1.99 to 2.01 Å", "Bader_charge_e": 2.89}]}, {"line": "N 1s", "atom": "N2", "which": "the defect's own N", "neighbours_in_r²SCAN": "1 Nb at 1.86 Å and 2 Sn at 2.08 to 2.11 Å", "Bader_charge_in_r²SCAN_e": -1.43, "against": "the line of N_O(-1) in the same crystal", "shift_eV": {"r²SCAN": 1.11, "HSE06": 1.13, "PBEsol": 0.99}, "agreement_between_methods": "The three methods agree on the sign. They span 0.14 eV, or 13% of their mean size.", "parts_in_r²SCAN_eV": {"initial_state": 1.23, "screening": -0.12}, "alignment_and_images_included_in_r²SCAN_eV": 0.3, "reference_sites_in_r²SCAN": [{"neighbours": "3 Sn at 2.00 to 2.01 Å", "Bader_charge_e": -1.56}]}, {"line": "Sn 3d", "atom": "Sn7", "which": "the Sn whose bonds the defect changes most, or one of several such, which is on or near a site of its own, 2.1 Å from the nearest part of the defect", "neighbours_in_r²SCAN": "5 O at 2.05 to 2.08 Å and 1 N at 2.08 Å", "Bader_charge_in_r²SCAN_e": 2.52, "against": "the line of Sn in the perfect crystal", "shift_eV": {"r²SCAN": -0.22, "HSE06": -0.22, "PBEsol": -0.2}, "agreement_between_methods": "The three methods agree on the sign. They span 0.02 eV, or 9% of their mean size.", "parts_in_r²SCAN_eV": {"initial_state": -0.11, "screening": -0.11}, "alignment_and_images_included_in_r²SCAN_eV": -0.01, "reference_sites_in_r²SCAN": [{"neighbours": "6 O at 2.06 to 2.07 Å", "Bader_charge_e": 2.58}]}], "structure_in_r²SCAN": {"shape": "One Nb lies on a 6-fold site of Sn, with 1 N at 1.86 Å and 5 O at 2.02 to 2.19 Å. One N lies on a 3-fold site of O, with 1 Nb at 1.86 Å, 2 Sn at 2.08 to 2.11 Å and 1 O at 2.63 Å. Those two atoms are 1.86 Å apart.", "largest_force_eV_per_Å": 0.03, "triplet_above_the_closed_shell_at_this_structure_and_k_point_eV": 2.6, "nearest_and_most_shifted_atoms": {"columns": "atom, x, y and z (Å from the defect's middle), Bader charge (e), and initial-state shift (eV; N 1s, Nb 3d, O 1s and Sn 3d) from its own site in the perfect crystal, or for one of the defect's own atoms from its reference", "rows": ["Nb1 0.427 0.426 0.710 +2.75 -1.30", "N2 -0.427 -0.426 -0.710 -1.43 +1.23", "O3 -0.414 -0.413 2.338 -1.26 +0.20", "O4 1.432 1.433 -0.731 -1.27 +0.04", "O5 1.952 -0.933 0.818 -1.27 +0.06", "O6 -0.935 1.950 0.818 -1.27 +0.06", "Sn7 -1.895 -1.893 -0.790 +2.52 -0.11", "Sn8 0.479 0.480 -2.386 +2.52 +0.05", "O9 1.420 1.420 2.390 -1.29 -0.37", "O10 -0.995 -2.855 0.826 -1.29 -0.08", "O11 -2.857 -0.994 0.825 -1.29 -0.08", "O12 -0.950 1.960 -2.385 -1.28 +0.06", "O13 1.961 -0.948 -2.386 -1.28 +0.06", "O14 -0.975 -2.828 -2.401 -1.29 -0.07", "O15 -2.829 -0.972 -2.402 -1.29 -0.06", "Sn16 0.519 0.518 3.989 +2.57 +0.04", "Sn17 2.863 2.864 2.415 +2.57 -0.09"]}, "references": {"N_O(-1)": "One N lies on a 3-fold site of O, with 3 Sn at 2.00 to 2.01 Å.", "Nb_Sn(+1)": "One Nb lies on a 6-fold site of Sn, with 6 O at 1.99 to 2.01 Å."}, "primitive_cell_Å": ["0.0000 0.0000 3.2007", "4.7596 0.0000 0.0000", "0.0000 4.7596 0.0000"], "supercell_matrix": [[-2, 2, -1], [2, -1, -2], [-2, -2, 1]], "nearest_image_Å": 12.4}, "run_times": ["r²SCAN relaxation in VASP, with core levels and a triplet's single point, 3 runs (120 atoms): 447 to 586 s each on 16 vCPUs (AMD EPYC).", "r²SCAN relaxation of the perfect cell in VASP, with core levels (120 atoms): 275 s on 16 vCPUs (AMD EPYC).", "r²SCAN single point in VASP, and its Bader charges in critic2, 4 runs (120 atoms): 168 to 286 s each on 16 vCPUs (AMD EPYC).", "r²SCAN single points without a core hole and with each, in VASP, from a semilocal warm-up, 5 runs (120 atoms): 376 to 1,056 s each on 16 vCPUs (AMD EPYC).", "HSE06 single point without a core hole, in VASP, from a semilocal warm-up, 4 runs (120 atoms): 607 to 1,169 s each on 16 vCPUs (AMD EPYC).", "HSE06 single point with a core hole, in VASP, from a semilocal warm-up, 7 runs (120 atoms): 666 to 1,626 s each on 16 vCPUs (AMD EPYC).", "PBEsol single points without a core hole and with each, in VASP, from a semilocal warm-up, 5 runs (120 atoms): 220 to 496 s each on 16 vCPUs (AMD EPYC).", "PBEsol single point without a core hole, in VASP, from a semilocal warm-up (120 atoms): 95 s on 16 vCPUs (Intel Xeon)."]}